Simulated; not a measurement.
{"formula": "TlSrUCl6", "space_group": "P-31c", "property": "band gap", "method": {"name": "HSE06, without phonons or spin–orbit coupling", "program": "dft", "known_error": "We have no test on such magnets, and in our tests on four magnetic dioxides of actinides HSE06 missed the measured gap by 0.3 eV on average."}, "notes": ["Spin–orbit coupling, which is left out, may narrow this gap.", "In our tests on 202 insulators with thallium, it took 0.15 eV off the gap in the median, and up to 1.0.", "The remaining notes are on the crystal's structure and ground state.", "The ground state's moments on uranium are the spins alone, without the orbital moments that spin–orbit coupling brings. The real moments on uranium, and their order, may be quite different, or they may vanish.", "r²SCAN+U can choose the wrong magnetic order, or give one to a crystal that really has none."], "caution": "The crystal's structure or ground state is in some doubt; see the notes after the results.", "values": {"band_gap_eV": 3.11, "gap_type": "direct", "valence_top_at": "M", "conduction_bottom_at": "M", "least_direct_gap_eV": 3.11, "band_gap_with_spin_orbit_eV": null, "sizes_of_the_largest_moments_within_atomic_spheres_μB": {"U": 2.72}}, "structure": {"cell": {"a": 7.501, "c": 13.031}, "sites": [["Tl", "2b", 0, 0, 0], ["Sr", "2c", "1/3", "2/3", 0.25], ["U", "2d", "2/3", "1/3", 0.25], ["Cl", "12i", 0.0122, 0.3715, 0.6323]], "relaxed_in": "r²SCAN+U (U = 1 eV on uranium)", "starting_structure": "a calculated one from the Alexandria database"}, "ground_state": {"method": "r²SCAN+U", "program": "dft", "energy_above_hull_meV_per_atom": 63, "band_gap_eV": 2.46, "band_gap_with_spin_orbit_eV": 1.87, "magnetic_order": "ferromagnetic", "kind_of_order_is_decided_in_this_method": false}, "notes_on_the_results": {"notes": ["Both edges belong to the majority spin.", "HSE06 with spin–orbit coupling isn't set up here for magnets. The change that the coupling makes in r²SCAN+U would leave a gap of 2.52 eV, but what it does to this partly filled shell there needn't hold in HSE06.", "The remaining notes are on the crystal's structure and ground state.", "The magnetic order is undecided, since the lowest states are too close to rank with confidence. The spins lie 7.5 Å or more apart and hardly couple, so they would be paramagnetic at all but the lowest temperatures.", "The gap depends on the order: in r²SCAN+U and on the same k-points, another state, with opposed spins and no net moment, has a gap that is 0.07 eV wider."]}, "run_times": {"this_property": ["HSE06 single point with band energies (18 atoms, 18 k-points, bands at 2 k-points, spin-polarised): 7.0 min on 16 vCPUs (Intel Xeon).", "HSE06 single point with band energies (18 atoms, 18 k-points, bands at 2 k-points, spin-polarised): 4.7 min on 32 vCPUs (Intel Xeon).", "PBEsol+U single point, 7 runs (18 atoms, 2×2×2 k-mesh, spin-polarised): 20 s to 7.6 min each on 4 vCPUs (Intel Xeon), summing to 29 min.", "PBEsol+U search for the lowest filling of the orbitals (18 atoms, 2×2×2 k-mesh, spin-polarised, light settings): 11 min on 4 vCPUs (Intel Xeon).", "Together these used 7.0 vCPU-hours."]}}